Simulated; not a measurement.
{"formula": "Ba2Zr7O16", "space_group": "R-3", "property": "point defect", "of": {"defect": "interstitial O"}, "method": {"name": "HSE06 supercell at one k-point, with the atoms held where r²SCAN left them after a search in PBEsol, and corrected for its size", "program": "VASP 6.6.1, with our DFT code for the band gap and the permittivities, and pydefect 0.10.1 for the correction"}, "notes": ["Charges from +2 to −2 were calculated, in a supercell of 75 atoms whose images lie 9.8 Å apart. There, at one mean-value k-point, away from Γ, VASP relaxed 16 defect structures with PBEsol, and then, with r²SCAN, the best at each charge that the defect held. A relaxation stops, often at its first step in the second functional, once it is predicted to gain under 4 meV more in the first or 8 meV in the second, and that gain is counted. One that runs out of steps may have up to 50 meV left. The size correction (after Kumagai and Oba) uses a static permittivity of 21 to 24 by axis.", "Only its likeliest places were calculated, so a lower one may have been missed. Only the nearest neighbours are listed, so longer bonds may be left out.", "The remaining notes are on the crystal's structure and ground state.", "The gap in r²SCAN is typically 20 to 30% too narrow, by our tests."], "caution": "Some of these results are doubtful; see the notes after them.", "structure": {"cell": {"a": 6.479, "c": 27.197}, "sites": [["Ba", "6c", 0, 0, 0.3337], ["Zr", "3a", 0, 0, 0], ["Zr", "18f", 0.0021, 0.3689, 0.8837], ["O", "6c", 0, 0, 0.2342], ["O", "6c", 0, 0, 0.4315], ["O", "18f", 0.0054, 0.2693, 0.9551], ["O", "18f", 0.0132, 0.2889, 0.1374]], "relaxed_in": "r²SCAN", "starting_structure": "a calculated one from the Materials Project"}, "values": {"host_band_gap_eV": 5.42, "stable_charges": [2, 0, -2], "transition_levels": [{"charges": "+2/0", "above_valence_band_eV": 1.14, "below_conduction_band_eV": 4.28}, {"charges": "0/-2", "above_valence_band_eV": 2.32, "below_conduction_band_eV": 3.1}]}, "ground_state": {"method": "r²SCAN", "program": "our DFT code", "energy_above_hull_meV_per_atom": 34, "magnetic_order": "none"}, "notes_on_the_results": {"notes": ["VASP then ran HSE06 on five of the defect's structures and on the perfect cell, with the atoms held. Those are the states that were stable in r²SCAN or might become so, and the hybrid hasn't tested any other charge. The valence-band top is the perfect cell's highest level, moved by r²SCAN's step from its k-point to the true top, and the gap of 5.4 eV is HSE06's by our DFT code.", "As the Fermi level rises through the gap, the defect's charge goes from +2 to 0, then −2. (+2/0) lies 1.14 eV above the valence-band top and 4.28 eV below the conduction-band bottom. It takes more than one electron at once (negative U), and there the charge +1 lies 0.29 eV higher. (0/−2) lies 2.32 eV above the valence-band top and 3.10 eV below the conduction-band bottom. It takes more than one electron at once (negative U), and there the charge −1 lies 0.14 eV higher.", "Counting from the valence-band top, the study from r²SCAN's energies, in the same gap, has (+2/0) at 1.08 eV; (0/−1) at 2.10 eV; (−1/−2) at 2.29 eV.", "At a charge of −2, it has 8 O at 2.28 to 2.53 Å and 6 Zr at 2.34 to 2.39 Å. At a charge of 0, it has 1 O at 1.48 Å. At a charge of +2, it has 2 O at 1.48 Å.", "At a charge of +2, HSE06 leaves a force of 1.3 eV/Å, net of any in the perfect cell, on an atom, so that state might gain up to some tenths of an eV by relaxing.", "HSE06 often makes so wide a gap too narrow, by a few tenths of an eV or, in the widest, by over 2 eV, so levels may lie further from one edge or both than is given, and one just inside the true gap may be missed."], "on_the_method": {"known_error": "This sort of defect wasn't checked systematically, but donors' levels deeper than 0.1 eV were 0.3 eV from measured ones on average, and anion vacancies' 0.5 eV."}}, "run_times": {"this_property": ["Our DFT code, r²SCAN single point (25 atoms, 32 k-points): 13 s on 4 vCPUs (Intel Xeon Platinum 8259CL).", "Our DFT code, HSE06 single point with band energies (25 atoms, 25 k-points, bands at 4 k-points): 82 s on 16 vCPUs (AMD EPYC).", "Our DFT code, r²SCAN single point with band energies (25 atoms, 81 k-points, bands at 4 k-points): 16 s on 4 vCPUs (AMD EPYC).", "Our DFT code, r²SCAN DFPT Γ-point phonons, permittivity and Born charges with their ground state (25 atoms, 32 k-points, further k-points of its own for the field's response): 55 s on 16 vCPUs (Intel Xeon).", "pydefect, finite-size charge corrections, 19 runs: 2 to 3 s each on 4 vCPUs, summing to 45 s.", "Its runs, timed or not, include those on the perfect crystal, and the semilocal search for the defect's structures."]}}